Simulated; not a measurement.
{"formula": "Cu3AsSe2S2", "space_group": "C2", "property": "surface energy and work function", "of": {"face": "(0 0 1)", "termination": "half a plane of Cu, with Se at 0.58 Å beneath it as cut"}, "method": {"name": "r²SCAN on a slab", "program": "dft", "known_error": "In our r²SCAN tests, work functions were 0.2 eV too low on average and up to 0.7 (37 faces of 16 crystals), and five elements' mean surface energies within 21% of measurement; compounds' are untested."}, "notes": ["The surface stress is rough: in our test on one face of a metal, it went from 0.8 to 1.9 N/m with the mesh and the thickness.", "The cut leaves half of one plane on each side, and a face that ends in a whole plane can have very different values.", "The cut breaks 9.2 Cu–Se (2.40 to 2.43 Å) and 3.1 Cu–S (2.28 Å) bonds per nm², for the two new faces together.", "The slab is bare and stoichiometric. A learned potential (PET-OMat) chose its cut and starting positions, from which r²SCAN relaxed it. A reconstruction may have been missed, and no other thickness was tried.", "The remaining notes are on the crystal's structure and ground state.", "r²SCAN puts Cu's and Ag's filled d levels too high, so such a compound's gap is typically 0.6 to 1.1 eV too narrow, and can close."], "caution": "Some of these results are doubtful; see the notes after them.", "values": {"surface_energy_J_per_m2": 0.38, "work_function_eV": 4.82, "tensile_surface_stress_averaged_over_directions_N_per_m": -0.1, "outer_atoms_move_out_from_slab_middle_A": {"Cu": -1.04}}, "structure": {"cell": {"a": 12.012, "b": 5.402, "c": 5.421, "beta": 116.32}, "sites": [["Cu", "2a", 0, 0, 0], ["Cu", "4c", 0.2502, 0.4807, 0.2779], ["As", "2b", 0, 0.4658, 0.5], ["Se", "4c", 0.1302, 0.7299, 0.8806], ["S", "4c", 0.1252, 0.2283, 0.3742]], "relaxed_in": "r²SCAN", "starting_structure": "a calculated one from the Open Quantum Materials Database", "slab": {"atoms": 48, "thickness_A": 14.6, "surface_cell": {"a": 5.4, "b": 12.01, "gamma": 90.0}}}, "ground_state": {"method": "r²SCAN", "program": "dft", "energy_above_hull_meV_per_atom": 24, "magnetic_order": "none"}, "notes_on_the_results": {"notes": ["Relaxing moves Cu atoms by up to 1.1 Å, so the values are of a face that has rearranged, and may no longer end as it was cut.", "The slab has a gap of 0.17 eV, at whose middle the Fermi level is taken.", "The atoms of so soft a crystal can stay where the learned potential left them, with forces under the limit, so the outer atoms' moves are unsure.", "Another cut of this face gives 0.43 J/m², as the mean of its two sides.", "Another cut of this face gives 0.37 J/m², as the mean of its two sides."]}, "run_times": {"this_property": ["The learned potential PET-OMat, first guess at the structure, which DFT may not use (8 atoms): 12 s on 4 vCPUs (AMD EPYC).", "The learned potential PET-OMat, screening and relaxations of candidate slabs, 3 runs (at most 112 atoms): from 58 s (1 face) to 3.0 min (15 faces) on 16 vCPUs, summing to 5.0 min.", "r²SCAN relaxation in a fixed cell, 5 runs (cell with vacuum): from 74 s (24 atoms, 49 k-points, 5 steps) to 6.0 min (48 atoms, 24 k-points, 6 steps) on 16 vCPUs, summing to 13 min.", "r²SCAN single point, 9 runs: from 53 s (24 atoms, 100 k-points, cell with vacuum) to 3.3 min (16 atoms, 756 k-points) on 16 vCPUs, summing to 16 min.", "r²SCAN single point (8 atoms, 1,360 k-points): 5.7 min on 4 vCPUs (Intel Xeon Platinum 8175M).", "r²SCAN single point with band energies, 2 runs (48 atoms, cell with vacuum): 3.8 min (50 k-points, bands at 18 k-points) and 4.4 min (54 k-points, bands at 17 k-points) on 16 vCPUs (Intel Xeon).", "Together these used 12 vCPU-hours.", "These runs were for 5 cuts of its faces together."]}}